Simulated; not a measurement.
{"formula": "Ag2ZnGa", "space_group": "Fm-3m", "property": "plasma frequency and Fermi velocity", "method": {"name": "r²SCAN", "program": "The DFT code and BoltzTraP2 26.3.1", "known_error": "In our tests on 28 metals, its plasma frequencies missed the measured ones by 13% in the median and were mostly too high, most of all in the magnets Fe and FeSn, at 1.7 and 2.6 times the measured."}, "notes": ["BoltzTraP2 interpolated the bands from 120 irreducible k-points. The sums over the Fermi surface are at 300 K, without spin–orbit coupling. The plasma frequency is Drude's, unscreened. All electrons are taken to have one mean free path λ, which isn't calculated. Correlations that make electrons heavier are left out."], "caution": "The crystal's structure or ground state is in some doubt; see the notes after the results.", "values": {"plasma_frequency_eV": 8.05, "rms_fermi_velocity_1e5_m_per_s": 14.4, "resistivity_times_mean_free_path_1e-16_ohm_m2": 11.3}, "structure": {"cell": {"a": 6.364}, "sites": [["Ag", "8c", 0.25, 0.25, 0.25], ["Zn", "4a", 0, 0, 0], ["Ga", "4b", 0.5, 0.5, 0.5]], "relaxed_in": "r²SCAN", "starting_structure": "a calculated one from the Alexandria database"}, "ground_state": {"method": "r²SCAN", "program": "dft", "energy_above_hull_meV_per_atom": 76, "magnetic_order": "none"}, "notes_on_the_results": {"notes": ["On their own k-mesh, these sums have 0.19 states per eV and atom at the Fermi level.", "The remaining notes are on the crystal's structure and ground state.", "Another structure of this formula, one from Alexandria in space group Imm2, lies 45 meV per atom below the crystal."]}, "run_times": {"this_property": ["r²SCAN single point with band energies, 3 runs (4 atoms, 9×9×9 k-mesh): from 6 s (bands at 47 k-points) to 15 s (bands at 320 k-points) on 4 vCPUs (Intel Xeon), summing to 29 s.", "BoltzTraP2, band interpolation and Boltzmann transport, 2 runs (4 atoms, 4 bands): 9 s (47 irreducible k-points) and 9 s (120 irreducible k-points) on 4 vCPUs (Intel Xeon).", "Together these used 3.1 vCPU-minutes."]}}